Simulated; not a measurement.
{"material": "amorphous SiO₂/largely crystalline HfO₂ with an oxide layer of 50% Dy and 50% Ta", "family": "dipole layers between amorphous silica and largely crystalline hafnia", "design": {"dopant": "Ta", "codopant": "Dy", "share": 50}, "added_cations_1e14_per_cm2": {"Dy": 3.63, "Ta": 3.63}, "method": "Learned potentials made this structure. NEP89 quenched the two films, and PET-MAD relaxed them, and then, with every mass set to 25 u, melted the middle of the stack at 5000 K, held it at 3200 K for 4.5 ps, cooled it to 1400 K in 9 ps and then to 100 K, and relaxed it. r²SCAN in our DFT code at 500 eV (PAW, Γ point, dipole correction) then relaxed it for up to 12 steps, towards 0.12 eV/Å. Atoms tagged 0 stayed where the potentials put them, and those tagged 2 moved as one body. The undoped stacks' and crystalline oxides' values were calculated beforehand in our DFT code, with the same PAW files. A threshold shift is the vacuum step of a blank, which is the same stack with a layer of HfO₂, less this stack's. The learned potential is poor for open 4f shells, so it melted Y in place of Dy, and only the DFT relaxation tells the two apart. There Dy is trivalent, with its 4f electrons held in the core, so their levels are left out of the gap.", "check_against_measurements": "This method missed its check: for six elements, differences between mean shifts were 0.32 V off, where 0.25 was allowed and predicting no change gives 0.44. That supports a large change's direction, and not its size. The other quantities are unchecked. Measured with Dy alone, in other stacks: about −0.25 V from a 1 nm cap, of which an unknown share reached the interface (Van Elshocht et al., Journal of Vacuum Science and Technology B 27, 209, 2009).", "limits": "There is no silicon channel, gate metal or fixed charge, and the layer was put at the interface by hand. The potentials have no explicit long-range electrostatics. PET-MAD's energies favour large dipoles more than r²SCAN's do, so it probably exaggerates differences between layers. The slab's free faces can set its gap. The melt's height is fixed by an assumed volume for each oxide, which the added thickness mostly repeats.", "note": "This is one small glass. Its step scatters from glass to glass by 0.6 to 1.2 V, depending on the layer, so only the mean of many is a prediction. A state's shares are as our DFT code divides it among the atoms, and another division would give other shares.", "caution": "Some of these results are doubtful; see the notes after them.", "zero_of_the_shifts": "The blank only adds HfO₂ to HfO₂, which should shift nothing, yet its vacuum step lies 0.26 ± 0.05 V from that of the stack with no layer, for an unknown cause. So the zero of these shifts is unsure by about that much, and those from the blank were mostly more negative than the measured ones. This layer's mean shift is negative from the blank and positive from the stack with no layer, so the calculation doesn't show which way it moves a threshold.", "threshold_shift_of_all_cells_V": {"mean": -0.116, "standard_error": 0.074, "cells": 128, "mean_from_the_stack_with_no_layer": 0.149}, "r2SCAN": {"vacuum_step_hafnia_less_silica_eV": -2.016, "slab_gap_eV": 3.697, "highest_filled_state_shares": {"O": 0.95, "Si": 0.03, "Hf": 0.0, "Dy": 0.02, "Ta": 0.0}, "lowest_empty_state_shares": {"O": 0.33, "Si": 0.0, "Hf": 0.22, "Dy": 0.0, "Ta": 0.44}, "threshold_shift_V": 0.727, "largest_force_left_eV_per_angstrom": 0.109, "dopants": {"Dy": {"effective_coordination_number": 4.69, "oxygen_bond_angstrom": 2.248, "share_of_its_oxygens_on_Si": 0.58, "share_of_its_oxygens_on_Hf": 0.37}, "Ta": {"effective_coordination_number": 4.81, "oxygen_bond_angstrom": 1.931, "share_of_its_oxygens_on_Si": 0.15, "share_of_its_oxygens_on_Hf": 0.75}}, "Si_O_Si_bridges": 42, "oxygens_on_one_Si": 12, "O_O_bonds": 0}, "structure_from_the_learned_potentials": {"cell_angstrom": [10.5, 10.5, 30.0], "elements": "O O O Si O Si Si Si Si O O O Si O O Si O O Si O Si O O Si O Si O Si O Si O O O O O Si O O Si O Si O O O O O O Si O O O O O O O Si O Si Si Si Si O Si O O O O O Si O O O O Hf O Hf Hf O O O O O O O O O Hf Hf O O O Hf O Hf O O O O Hf O Hf O O O Hf O Hf Hf O O O O Hf Hf Hf O Hf Hf O Hf O O O Hf Hf Hf O O O Hf O Hf O O O O O O O O Hf O O O Dy O Ta Dy O O O O O O Dy O O O Ta Ta O Ta Dy O O O O O", "tags": "101001111001011111000011000010001111110101010010000100011110101101010100221221221222211121211122222122112111212212211112111122121221112121111222111111111111111111111111", "positions_angstrom": [[4.102, 5.847, 12.168], [8.64, 5.703, 7.744], [2.062, 9.738, 9.505], [5.654, 4.928, 6.934], [6.681, 10.021, 9.044], [5.317, 0.344, 8.849], [9.432, 3.54, 10.96], [3.168, 4.558, 11.832], [1.395, 4.706, 9.413], [6.353, 4.644, 8.381], [8.553, 8.902, 7.626], [9.284, 4.211, 12.411], [1.719, 0.686, 8.725], [9.494, 9.845, 11.998], [5.638, 7.816, 12.542], [9.205, 8.219, 11.64], [4.521, 0.9, 10.165], [0.209, 7.738, 11.614], [2.967, 1.622, 6.156], [2.766, 3.223, 5.845], [8.082, 9.222, 9.123], [2.188, 3.916, 8.214], [3.982, 8.02, 10.425], [7.876, 4.226, 13.252], [8.873, 7.211, 5.597], [7.969, 4.474, 8.591], [9.904, 9.843, 5.585], [2.728, 4.519, 6.798], [6.91, 5.42, 12.732], [0.227, 0.651, 6.126], [0.451, 7.987, 6.966], [4.494, 1.259, 5.662], [9.381, 1.952, 11.225], [8.301, 8.068, 10.241], [8.208, 4.24, 10.14], [3.33, 8.702, 9.116], [1.895, 1.712, 9.964], [5.478, 8.524, 16.708], [8.563, 2.838, 6.203], [3.876, 3.184, 11.218], [8.208, 5.837, 6.173], [8.972, 10.489, 9.661], [2.876, 1.287, 7.75], [7.185, 0.475, 11.786], [8.455, 3.114, 7.817], [5.592, 3.574, 6.069], [2.362, 5.171, 10.575], [9.53, 8.482, 6.412], [0.432, 0.506, 7.741], [6.58, 5.996, 6.126], [1.726, 0.815, 5.464], [2.995, 8.292, 12.791], [4.114, 5.325, 7.06], [0.811, 6.047, 8.753], [7.326, 1.817, 5.788], [4.115, 7.477, 11.998], [8.007, 10.294, 14.953], [3.286, 1.705, 10.895], [4.381, 1.465, 16.085], [1.43, 6.865, 7.501], [8.649, 0.515, 11.174], [1.761, 5.754, 6.35], [6.854, 6.966, 13.2], [0.217, 3.836, 10.06], [8.563, 4.352, 5.517], [2.7, 0.947, 12.207], [5.712, 1.647, 7.901], [4.358, 9.636, 8.279], [5.797, 2.002, 6.33], [8.263, 7.659, 12.828], [2.737, 7.598, 8.131], [9.898, 2.016, 5.822], [8.377, 3.144, 22.723], [9.851, 10.143, 24.107], [1.847, 3.168, 18.715], [9.852, 3.143, 24.108], [2.013, 8.392, 23.004], [4.71, 1.435, 20.36], [0.646, 4.891, 24.475], [3.126, 6.642, 22.72], [0.053, 8.53, 18.648], [5.847, 6.644, 22.526], [8.705, 1.394, 24.536], [3.454, 4.893, 24.534], [8.375, 6.646, 22.724], [9.392, 6.272, 19.616], [8.657, 1.747, 18.854], [5.56, 6.561, 20.405], [0.646, 8.393, 24.478], [4.533, 4.789, 19.906], [5.846, 10.143, 22.527], [6.078, 10.438, 20.371], [8.745, 0.846, 17.028], [0.74, 6.732, 20.328], [0.6, 3.142, 22.52], [5.894, 1.392, 24.483], [3.128, 3.143, 22.719], [8.706, 8.395, 24.536], [4.6, 3.142, 24.11], [7.953, 8.269, 17.31], [7.264, 1.394, 23.011], [3.453, 1.394, 24.533], [3.634, 2.63, 16.99], [1.518, 4.901, 20.88], [7.265, 4.894, 23.01], [3.53, 0.202, 16.725], [5.69, 3.114, 20.429], [0.773, 9.935, 20.348], [0.597, 10.142, 22.521], [7.98, 5.51, 17.059], [0.598, 6.643, 22.521], [8.707, 4.896, 24.535], [8.468, 8.169, 19.365], [7.262, 8.394, 23.013], [2.015, 4.891, 23.004], [1.712, 1.31, 20.964], [2.089, 1.313, 17.882], [0.868, 7.601, 17.088], [2.76, 8.031, 16.798], [4.597, 10.142, 24.111], [6.872, 6.621, 18.928], [6.908, 3.081, 18.817], [9.343, 3.373, 20.073], [8.13, 4.787, 18.983], [2.014, 1.393, 23.004], [9.851, 6.643, 24.107], [1.884, 8.321, 20.899], [5.895, 4.892, 24.48], [0.842, 0.993, 16.467], [4.598, 6.642, 24.11], [5.85, 3.142, 22.526], [7.064, 10.083, 16.995], [0.222, 5.924, 16.276], [6.817, 8.403, 20.789], [3.453, 8.393, 24.532], [4.318, 7.786, 19.339], [0.646, 1.394, 24.475], [7.271, 1.499, 20.85], [9.702, 8.68, 20.857], [5.44, 10.201, 18.483], [0.764, 3.026, 20.407], [3.125, 10.143, 22.72], [8.374, 10.144, 22.723], [5.894, 8.393, 24.485], [6.384, 0.972, 13.699], [8.389, 4.61, 14.737], [9.695, 4.386, 16.03], [1.375, 9.521, 12.204], [9.266, 3.44, 17.642], [6.719, 6.943, 14.841], [2.3, 4.042, 13.063], [1.685, 6.304, 18.582], [7.829, 10.258, 19.078], [0.043, 1.106, 19.206], [3.269, 4.81, 18.091], [2.42, 10.039, 18.873], [10.465, 8.878, 15.757], [0.364, 3.281, 15.21], [6.536, 6.765, 16.693], [9.912, 0.082, 15.443], [4.097, 1.644, 14.515], [3.926, 9.004, 17.912], [1.961, 2.204, 14.004], [6.978, 4.909, 20.85], [7.106, 2.846, 13.361], [5.03, 5.749, 17.025], [5.959, 1.116, 16.132], [0.415, 0.469, 13.901]]}, "structure_after_r2SCAN": {"cell_angstrom": [10.5, 10.5, 30.0], "elements": "O O O Si O Si Si Si Si O O O Si O O Si O O Si O Si O O Si O Si O Si O Si O O O O O Si O O Si O Si O O O O O O Si O O O O O O O Si O Si Si Si Si O Si O O O O O Si O O O O Hf O Hf Hf O O O O O O O O O Hf Hf O O O Hf O Hf O O O O Hf O Hf O O O Hf O Hf Hf O O O O Hf Hf Hf O Hf Hf O Hf O O O Hf Hf Hf O O O Hf O Hf O O O O O O O O Hf O O O Dy O Ta Dy O O O O O O Dy O O O Ta Ta O Ta Dy O O O O O", "tags": "101001111001011111000011000010001111110101010010000100011110101101010100221221221222211121211122222122112111212212211112111122121221112121111222111111111111111111111111", "positions_angstrom": [[4.221, 5.87, 11.937], [8.64, 5.703, 7.744], [2.104, 9.735, 9.498], [5.654, 4.928, 6.934], [6.681, 10.021, 9.044], [5.326, 0.336, 8.812], [9.468, 3.575, 10.889], [3.271, 4.565, 11.771], [1.365, 4.686, 9.397], [6.353, 4.644, 8.381], [8.553, 8.902, 7.626], [9.55, 4.372, 12.279], [1.719, 0.686, 8.725], [9.644, 9.928, 11.953], [5.773, 7.764, 12.568], [9.356, 8.298, 11.604], [4.547, 0.878, 10.128], [0.362, 7.829, 11.553], [2.967, 1.622, 6.156], [2.766, 3.223, 5.845], [8.082, 9.222, 9.123], [2.188, 3.916, 8.214], [4.1, 8.082, 10.379], [8.334, 4.428, 13.363], [8.873, 7.211, 5.597], [7.969, 4.474, 8.591], [9.904, 9.843, 5.585], [2.728, 4.519, 6.798], [7.162, 5.462, 12.901], [0.227, 0.651, 6.126], [0.451, 7.987, 6.966], [4.494, 1.259, 5.662], [9.428, 2.012, 11.242], [8.393, 8.105, 10.25], [8.179, 4.244, 10.152], [3.374, 8.709, 9.078], [1.912, 1.663, 10.011], [6.144, 8.811, 16.84], [8.563, 2.838, 6.203], [3.935, 3.244, 11.021], [8.208, 5.837, 6.173], [8.953, 10.528, 9.642], [2.876, 1.287, 7.75], [7.306, 0.558, 11.862], [8.455, 3.114, 7.817], [5.592, 3.574, 6.069], [2.172, 5.079, 10.706], [9.53, 8.482, 6.412], [0.432, 0.506, 7.741], [6.58, 5.996, 6.126], [1.726, 0.815, 5.464], [3.142, 8.3, 12.757], [4.114, 5.325, 7.06], [0.811, 6.047, 8.753], [7.326, 1.817, 5.788], [4.26, 7.499, 11.94], [8.55, 10.447, 15.114], [3.367, 1.738, 10.852], [4.984, 1.706, 16.15], [1.43, 6.865, 7.501], [8.734, 0.566, 11.159], [1.761, 5.754, 6.35], [7.056, 7.038, 13.243], [0.143, 3.758, 9.83], [8.563, 4.352, 5.517], [2.924, 1.034, 12.24], [5.712, 1.647, 7.901], [4.373, 9.641, 8.209], [5.797, 2.002, 6.33], [8.429, 7.763, 12.812], [2.737, 7.598, 8.131], [9.898, 2.016, 5.822], [9.146, 3.462, 22.828], [10.62, 10.461, 24.212], [2.563, 3.41, 18.797], [10.622, 3.461, 24.212], [2.783, 8.711, 23.109], [5.483, 1.749, 20.511], [1.416, 5.209, 24.58], [3.896, 6.961, 22.824], [0.801, 8.641, 18.726], [6.617, 6.963, 22.63], [9.475, 1.712, 24.641], [4.224, 5.211, 24.638], [9.144, 6.964, 22.828], [10.098, 6.551, 19.772], [9.398, 2.051, 18.896], [6.313, 6.845, 20.504], [1.415, 8.712, 24.583], [5.283, 5.066, 20.006], [6.616, 10.461, 22.631], [6.837, 10.746, 20.484], [9.423, 1.119, 17.088], [1.483, 7.047, 20.385], [1.369, 3.46, 22.624], [6.664, 1.711, 24.587], [3.898, 3.461, 22.824], [9.475, 8.713, 24.641], [5.37, 3.46, 24.214], [8.606, 8.561, 17.416], [8.033, 1.712, 23.116], [4.222, 1.712, 24.638], [4.219, 2.902, 16.976], [2.288, 5.212, 20.976], [8.034, 5.212, 23.114], [4.188, 0.45, 16.856], [6.462, 3.422, 20.543], [1.518, 10.262, 20.459], [1.367, 10.46, 22.625], [8.694, 5.838, 17.095], [1.367, 6.962, 22.626], [9.476, 5.214, 24.64], [9.2, 8.451, 19.432], [8.031, 8.712, 23.118], [2.785, 5.209, 23.109], [2.416, 1.629, 21.069], [2.683, 1.562, 17.904], [1.582, 7.747, 17.118], [3.445, 8.295, 16.926], [5.367, 10.461, 24.215], [7.596, 6.893, 19.016], [7.659, 3.379, 18.918], [10.116, 3.664, 20.104], [8.869, 5.093, 19.033], [2.784, 1.712, 23.108], [10.62, 6.962, 24.212], [2.611, 8.632, 20.999], [6.664, 5.21, 24.585], [1.543, 1.192, 16.379], [5.367, 6.96, 24.215], [6.619, 3.46, 22.63], [7.695, 10.371, 17.128], [1.039, 6.027, 16.27], [7.574, 8.69, 20.888], [4.222, 8.711, 24.636], [5.028, 8.063, 19.476], [1.415, 1.712, 24.58], [8.04, 1.805, 20.963], [10.419, 9.069, 20.903], [6.105, 10.473, 18.639], [1.522, 3.363, 20.504], [3.895, 10.461, 22.825], [9.144, 10.462, 22.828], [6.663, 8.711, 24.59], [6.905, 1.136, 13.867], [9.037, 5.062, 14.678], [10.3, 4.647, 15.997], [1.572, 9.579, 12.123], [9.934, 3.739, 17.666], [7.062, 7.144, 14.895], [2.713, 4.025, 13.162], [2.393, 6.505, 18.654], [8.53, 10.577, 19.157], [0.792, 1.352, 19.204], [3.989, 5.036, 18.198], [3.108, 10.339, 18.98], [11.065, 9.057, 15.913], [0.713, 3.35, 15.146], [7.179, 7.055, 16.757], [10.474, 0.241, 15.526], [4.68, 1.736, 14.567], [4.593, 9.279, 18.058], [2.436, 2.184, 14.104], [7.737, 5.209, 20.953], [7.73, 2.994, 13.695], [5.74, 6.01, 17.198], [6.565, 1.399, 16.273], [0.794, 0.517, 13.884]]}, "notes_on_the_results": {"known_limit": "Where our DFT code holds a lanthanide's 4f shell in the core, it uses pslibrary's PAW files with an added f projector. That projector was set by agreement with VASP, so a repeat in VASP isn't wholly independent. "}, "run_times": ["melt and quench of 2 cells with the learned potential PET-MAD, 64 runs (168 atoms): 2,017 to 6,355 s each on 4 vCPUs (AMD EPYC, Intel Xeon).", "r²SCAN relaxation in our DFT code, 128 runs (168 atoms): 111 to 1,017 s each on 16 vCPUs (AMD EPYC, Intel Xeon).", "HSE06 single point in our DFT code, 4 runs (168 atoms): 610 to 1,222 s each on 16 vCPUs (AMD EPYC, Intel Xeon)."]}